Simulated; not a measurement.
{"formula": "PbAlO(BO3)", "space_group": "Pnma", "property": "elastic stiffness", "method": {"name": "r²SCAN, from the stresses under strains of about 1% with the atoms relaxed, at 0 K", "program": "dft", "known_error": "In our tests of r²SCAN on semiconductors and insulators without moments, the bulk modulus was typically 6% from the measured one (167 crystals), and the shear modulus 4%, mostly too high (57)."}, "notes": ["The constants are the independent ones, in Voigt's notation, with x along a and y in the plane of a and b.", "The first three moduli are a polycrystal's, as Hill's means of Reuss's and Voigt's bounds, and they give the sound speeds and the Debye temperature. The hydrostatic bulk modulus is a single crystal's, in the limit of zero pressure. The minimum conductivity is Cahill's estimate of what vibrations alone would carry in the same solid fully disordered, at high temperature, and isn't the crystal's.", "An elastically stable crystal can still have unstable vibrations.", "The values leave out spin–orbit coupling.", "The remaining notes are on the crystal's structure and ground state.", "The gap in r²SCAN is typically 20 to 30% too narrow, by our tests.", "With spin–orbit coupling a gap in r²SCAN is usually too narrow, so it needn't be nearer the real one than the gap without."], "caution": "Some of these results are doubtful; see the notes after them.", "structure": {"cell": {"a": 7.026, "b": 5.747, "c": 8.044}, "sites": [["Pb", "4c", 0.0688, 0.25, 0.362], ["Al", "4a", 0, 0, 0], ["B", "4c", 0.271, 0.25, 0.7571], ["O", "4c", 0.1642, 0.25, 0.9005], ["O", "4c", 0.4022, 0.25, 0.3888], ["O", "8d", 0.1729, 0.5437, 0.1842]], "relaxed_in": "r²SCAN", "starting_structure": "a measured one from the Crystallography Open Database"}, "values": {"bulk_modulus_GPa": 87.1, "shear_modulus_GPa": 53.4, "young_modulus_GPa": 133, "poisson_ratio": 0.25, "elastically_stable": true, "elastic_constants_GPa": {"C11": 87.7, "C12": 38.0, "C13": 84.5, "C22": 242, "C23": 70.9, "C33": 151, "C44": 92.2, "C55": 78.5, "C66": 61.6}, "density_g_per_cm3": 6.32, "hydrostatic_bulk_modulus_GPa": 77.7, "bulk_modulus_bounds_GPa": [77.7, 96.4], "shear_modulus_bounds_GPa": [41.1, 65.6], "universal_anisotropy_index": 3.2, "bulk_over_shear_modulus": 1.63, "young_moduli_along_x_y_z_GPa": [40.4, 209, 64.3], "linear_compressibilities_along_x_y_z_per_TPa": [11.0, 2.63, -0.77], "longitudinal_sound_speed_km_per_s": 5.0, "transverse_sound_speed_km_per_s": 2.91, "mean_sound_speed_km_per_s": 3.23, "debye_temperature_K": 424, "minimum_lattice_thermal_conductivity_W_per_m_K": 1.2}, "ground_state": {"method": "r²SCAN", "program": "dft", "energy_above_hull_meV_per_atom": 0, "magnetic_order": "none"}, "notes_on_the_results": {"notes": ["The crystal is so anisotropic that its polycrystal's shear modulus, and what follows from that, is only a rough guide."]}, "run_times": {"this_property": ["r²SCAN relaxation in a fixed cell for the elastic constants, 4 runs (28 atoms, 72 k-points): from 13 s to 52 s (both of those: 5 steps) on 16 vCPUs, summing to 95 s.", "r²SCAN relaxation in a fixed cell for the elastic constants, 3 runs (28 atoms, 72 k-points, 5 steps): 4 s each on one H100 GPU, summing to 11 s.", "Together these used 25 vCPU-minutes and 11 s of an H100."]}}